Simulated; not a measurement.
{"formula": "Ca2Fe6P5", "space_group": "I4/mmm", "property": "relaxed structure and formation energy", "method": {"name": "r²SCAN", "program": "dft", "known_error": "On magnetic metals in our tests, it missed measured formation enthalpies by 0.08 eV per atom and volumes by 2% on average. Its competing phases and elements may have used any of our builds. Put on one zero, their energies agreed within 0.13 meV per atom in nine of ten, but about one magnetic run in fifty ended in another state."}, "notes": ["A learned potential took the relaxation's first steps, and DFT finished it. No distortion of lower symmetry was looked for, except any that an order of spins or orbitals brings, so the crystal may be unstable against one.", "The hull is built from a list of measured and predicted phases of these elements, in the same method. Most of those were relaxed by a learned potential and then loosely by DFT, which in a few left the potential's cell as it was.", "In our tests the cohesive energies of 22 transition metals missed by 0.4 eV per atom on average, and a compound carries its elements' errors in proportion.", "The states at the Fermi level are averaged over about 0.1 eV.", "A label such as Fe1 counts that element's sites, in the structure's order.", "Our list of phases has no other structure of this formula, so none was compared.", "r²SCAN puts the magnetic metals Cr, Fe and Co too low in energy beside many of their compounds, so one that has been made can seem unstable, most of all where that element is among its competing phases. In our tests, the formation energies of CoSb, Co₂P, Zr₂Co, HfCo₂, FeGe, FeSi and Cr₃Si lay about 0.1 to 0.2 eV per atom above measured ones, but those of Pt's alloys with Cr or Fe (CrPt₃, FePt, FePt₃ and Fe₃Pt) lay about as far below.", "In square sheets of Fe in tetrahedra, r²SCAN gives moments that are too large, and often a gap. Real crystals with such sheets are mostly metals, with smaller moments or, as in FeSe and LiFeAs, no magnetic order.", "r²SCAN can give a metal moments that are too large, or that the real one lacks, and can choose the wrong order."], "caution": "Some of these results are doubtful; see the notes after them.", "structure": {"cell": {"a": 3.776, "c": 28.038}, "sites": [["Ca", "4e", 0, 0, 0.1494], ["Fe", "4d", 0, 0.5, 0.25], ["Fe", "8g", 0, 0.5, 0.0472], ["P", "2a", 0, 0, 0], ["P", "4e", 0, 0, 0.2942], ["P", "4e", 0, 0, 0.4068]], "relaxed_in": "r²SCAN", "before_relaxation": {"source": "a calculated one from the Open Quantum Materials Database", "space_group": "I4/mmm", "cell": {"a": 3.779, "c": 24.936}, "sites": [["Ca", "4e", 0, 0, 0.1501], ["Fe", "4d", 0, 0.5, 0.25], ["Fe", "8g", 0, 0.5, 0.0512], ["P", "2a", 0, 0, 0], ["P", "4e", 0, 0, 0.2943], ["P", "4e", 0, 0, 0.4048]]}}, "values": {"formation_energy_eV_per_atom": -0.613, "energy_above_hull_meV_per_atom": 44, "cohesive_energy_eV_per_atom": 4.39, "band_gap_eV": 0.0, "states_at_fermi_level_per_eV_per_atom": 0.35, "unenhanced_sommerfeld_coefficient_mJ_per_K2_per_mol_of_atoms": 0.84, "density_g_per_cm3": 4.74, "volume_Å3_per_atom": 15.38, "magnetic_order": "antiferromagnetic", "kind_of_order_is_decided_in_this_method": true, "net_moment_μB_per_formula_unit": 0.0, "dimensions_of_bonding": 3, "is_polar": false, "nearest_neighbours_Å": {"Fe–P": 2.26, "Ca–P": 3.1}, "neighbours": {"Ca": "8 P at 3.10 Å [CaP₈ cube]", "Fe1": "4 P at 2.26 Å and 4 Fe at 2.67 Å [FeP₄ tetrahedron]", "Fe2": "4 P (2 at 2.29 and 2 at 2.31 Å) and 5 Fe (1 at 2.64 and 4 at 2.67 Å) [FeP₄ tetrahedron]", "P1": "8 Fe at 2.31 Å", "P2": "4 Fe at 2.26 Å and 4 Ca at 3.10 Å", "P3": "4 Fe at 2.29 Å and 4 Ca at 3.10 Å"}, "shortest_distances_of_other_pairs_Å": {"Ca–Fe": 3.39, "Ca–Ca": 3.78}, "lowest_mixture_of_other_formulas": [{"formula": "CaFe2P2", "space_group": "I4/mmm", "share_of_atoms": 0.769, "formation_energy_eV_per_atom": -0.757, "structure_is_from": "the Materials Project"}, {"formula": "Fe3P", "space_group": "I-4", "share_of_atoms": 0.154, "formation_energy_eV_per_atom": -0.264, "structure_is_from": "the Materials Project"}, {"formula": "FeP", "space_group": "Pnma", "share_of_atoms": 0.077, "formation_energy_eV_per_atom": -0.45, "structure_is_from": "the Materials Project"}], "energy_above_that_mixture_meV_per_atom": 44}, "notes_on_the_results": {"notes": ["Through its 8 P, Ca shares faces with 4 Ca, edges with 4 Ca and 8 Fe, and corners with 16 Fe. Through its 4 P, Fe1 shares edges with 4 Ca and 4 Fe, and corners with 8 Ca and 4 Fe (Fe–P–Fe 113°). Through its 4 P, Fe2 shares edges with 2 Ca and 5 Fe, and corners with 4 Ca and 10 Fe (Fe–P–Fe 109 to 180°).", "The formation energy is relative to fcc Ca, ferromagnetic bcc Fe and black P (measured enthalpies usually start from red P or else from white P, which lies higher).", "In its magnetic order, a distortion strains the crystal by up to 2.1%, which is averaged out in the structure that is given."]}, "run_times": {"relaxation_and_ground_state": ["The learned potential PET-OMat, first guess at the structure, which DFT may not use (13 atoms): 16 s on 4 vCPUs (AMD EPYC).", "r²SCAN single point, 17 runs (13 atoms): from 11 s (49 k-points, spin-polarised) to 98 s (256 k-points, spin-polarised, light settings) on 4 vCPUs (AMD EPYC), summing to 9.0 min.", "r²SCAN single point, 25 runs (spin-polarised): from 7 s (13 atoms, 200 k-points, light settings) to 2.9 min (26 atoms, 128 k-points, light settings) on 16 vCPUs (AMD EPYC), summing to 11 min.", "r²SCAN relaxation, 12 runs (spin-polarised): from 13 s (26 atoms, 100 k-points, 2 steps) to 90 s (26 atoms, 100 k-points, 14 steps) on 16 vCPUs (AMD EPYC), summing to 6.8 min.", "r²SCAN single point, 3 runs (spin-polarised, light settings): from 63 s to 6.2 min (both of those: 26 atoms, 128 k-points) on 16 vCPUs, summing to 11 min.", "r²SCAN single point (13 atoms, 200 k-points, spin-polarised, light settings): 57 s on 4 vCPUs (AMD EPYC).", "r²SCAN single point with band energies (26 atoms, 240 k-points, bands at 123 k-points, spin-polarised): 95 s on 16 vCPUs (AMD EPYC).", "Together these used 8.8 vCPU-hours."]}}